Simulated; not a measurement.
{"formula": "Sr2Pt2Sn3", "space_group": "C2/m", "property": "relaxed structure and formation energy", "method": {"name": "r²SCAN", "program": "our DFT code", "known_error": "On alloys and other crystals with few anions or none in our tests, it missed measured formation enthalpies by 0.05 eV per atom and volumes by 1.5% on average. Its competing phases and elements may have used any of our builds. Put on one zero, their energies agreed within 0.13 meV per atom in nine of ten, but about one magnetic run in fifty ended in another state."}, "notes": ["A learned potential took the relaxation's first steps, and DFT finished it. No distortion of lower symmetry was looked for, except any that an order of spins or orbitals brings, so the crystal may be unstable against one.", "The values with spin–orbit coupling rest on a further run, with no atom moved. All the others leave it out. In our tests on six compounds, our DFT code and VASP differed by 0.01 eV per atom on average in the coupling's effect on the formation energy.", "The hull is built from a list of measured and predicted phases of these elements, in the same method. Most of those were relaxed by a learned potential and then loosely by DFT, which in a few left the potential's cell as it was.", "In our tests the cohesive energies of 22 transition metals missed by 0.4 eV per atom on average, and a compound carries its elements' errors in proportion.", "The states at the Fermi level are averaged over about 0.1 eV.", "A label such as Sn1 counts that element's sites, in the structure's order.", "The formation energy is relative to fcc Sr (ferromagnetic in r²SCAN, unlike the real metal; the moments lower that metal by about 8 meV per Sr atom), fcc Pt and grey Sn.", "Our list of phases has no other structure of this formula, so none was compared.", "r²SCAN puts grey tin, the reference for Sn, about 0.1 eV per atom too far below white tin, the metal (against the real difference in Mehl et al., arXiv:2010.07168). So a metal's formation energy can be about 0.1 eV too high for each Sn atom, as our fit to measured intermetallics also finds, with a wide scatter. That changes its energy above the hull only where elemental Sn is a competing phase."], "structure": {"cell": {"a": 11.501, "b": 4.38, "c": 7.793, "beta": 116.57}, "sites": [["Sr", "4i", 0.3547, 0, 0.2123], ["Pt", "4i", 0.3594, 0, 0.7683], ["Sn", "2a", 0, 0, 0], ["Sn", "4i", 0.1294, 0, 0.4446]], "relaxed_in": "r²SCAN", "before_relaxation": {"source": "a calculated one from the Alexandria database", "space_group": "C2/m", "cell": {"a": 11.44, "b": 4.431, "c": 7.81, "beta": 115.57}, "sites": [["Sr", "4i", 0.3536, 0, 0.21], ["Pt", "4i", 0.3593, 0, 0.7683], ["Sn", "2a", 0, 0, 0], ["Sn", "4i", 0.1282, 0, 0.4458]]}}, "values": {"formation_energy_eV_per_atom": -0.747, "energy_above_hull_meV_per_atom": 114, "cohesive_energy_eV_per_atom": 4.28, "band_gap_eV": 0.0, "states_at_fermi_level_per_eV_per_atom": 0.46, "unenhanced_sommerfeld_coefficient_mJ_per_K2_per_mol_of_atoms": 1.09, "density_g_per_cm3": 8.72, "volume_Å3_per_atom": 25.08, "magnetic_order": "none", "formation_energy_with_spin_orbit_eV_per_atom": -0.725, "band_gap_with_spin_orbit_eV": 0.0, "states_at_fermi_level_with_spin_orbit_per_eV_per_atom": 0.46, "dimensions_of_bonding": 3, "is_polar": false, "nearest_neighbours_Å": {"Pt–Sn": 2.72, "Sr–Pt": 3.22}, "neighbours": {"Sr": "4 Pt (1 at 3.22, 2 at 3.35 and 1 at 3.48 Å), 8 Sn at 3.40 to 3.77 Å and 2 Sr at 3.80 Å", "Pt": "5 Sn (1 at 2.72, 2 at 2.78 and 2 at 2.84 Å) and 4 Sr (1 at 3.22, 2 at 3.35 and 1 at 3.48 Å)", "Sn1": "4 Pt at 2.84 Å, 2 Sn at 3.10 Å and 6 Sr (4 at 3.58 and 2 at 3.65 Å)", "Sn2": "3 Pt (1 at 2.72 and 2 at 2.78 Å), 4 Sn (1 at 3.10, 2 at 3.33 and 1 at 3.45 Å) and 5 Sr (2 at 3.40, 2 at 3.60 and 1 at 3.77 Å)"}, "shortest_distances_of_other_pairs_Å": {"Pt–Pt": 3.61}, "lowest_mixture_of_other_formulas": [{"formula": "SrPtSn2", "space_group": "Cmcm", "share_of_atoms": 0.571, "formation_energy_eV_per_atom": -0.806, "structure_is_by_analogy": true}, {"formula": "SrPtSn", "space_group": "Pnma", "share_of_atoms": 0.429, "formation_energy_eV_per_atom": -0.934, "structure_is_from": "the Materials Project"}], "energy_above_that_mixture_meV_per_atom": 114}, "notes_on_the_results": {"notes": ["No lower state came from starting with parallel or opposed spins."]}, "run_times": {"relaxation_and_ground_state": ["The learned potential PET-MAD, first guess at the structure, which DFT may not use (7 atoms): 13 s on 4 vCPUs (AMD EPYC).", "Our DFT code, r²SCAN single point, 6 runs (7 atoms): from 11 s (192 k-points, light settings) to 28 s (192 k-points, spin-polarised, light settings) on 4 vCPUs, summing to 1.8 min.", "Our DFT code, r²SCAN single point, 5 runs: from 8 s to 17 s (both of those: 14 atoms, 96 k-points, spin-polarised, light settings) on 16 vCPUs, summing to 58 s.", "Our DFT code, r²SCAN relaxation, 2 runs (7 atoms, 5 steps): 10 s (240 k-points) and 20 s (525 k-points) on 16 vCPUs (AMD EPYC).", "Our DFT code, r²SCAN single point with band energies (7 atoms, 288 k-points, bands at 378 k-points): 12 s on 16 vCPUs (AMD EPYC).", "Our DFT code, r²SCAN single point with density of states (7 atoms, 108 k-points, 864-point k-mesh for the density of states): 11 s on 16 vCPUs (AMD EPYC).", "Our DFT code, r²SCAN+SOC single point with density of states (7 atoms, 108 k-points, 864-point k-mesh for the density of states): 25 s on 16 vCPUs (AMD EPYC).", "Together these used 44 vCPU-minutes."]}}